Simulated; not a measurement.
{"material": "amorphous SiO₂/largely crystalline HfO₂ with an oxide layer of 75% Tm and 25% In", "family": "dipole layers between amorphous silica and largely crystalline hafnia", "design": {"dopant": "Tm", "codopant": "In", "share": 25}, "added_cations_1e14_per_cm2": {"In": 1.81, "Tm": 5.44}, "method": "Learned potentials made this structure. NEP89 quenched the two films, and PET-MAD relaxed them, and then, with every mass set to 25 u, melted the middle of the stack at 5000 K, held it at 3200 K for 4.5 ps, cooled it to 1400 K in 9 ps and then to 100 K, and relaxed it. r²SCAN in our DFT code at 500 eV (PAW, Γ point, dipole correction) then relaxed it for up to 12 steps, towards 0.12 eV/Å. Atoms tagged 0 stayed where the potentials put them, and those tagged 2 moved as one body. The undoped stacks' and crystalline oxides' values were calculated beforehand in our DFT code, with the same PAW files. A threshold shift is the vacuum step of a blank, which is the same stack with a layer of HfO₂, less this stack's. The learned potential is poor for open 4f shells, so it melted Lu in place of Tm, and only the DFT relaxation tells the two apart. There Tm is trivalent, with its 4f electrons held in the core, so their levels are left out of the gap.", "check_against_measurements": "This method missed its check: for six elements, differences between mean shifts were 0.32 V off, where 0.25 was allowed and predicting no change gives 0.44. That supports a large change's direction, and not its size. The other quantities are unchecked. No measured shift was compared for In. No measured shift was compared for Tm.", "limits": "There is no silicon channel, gate metal or fixed charge, and the layer was put at the interface by hand. The potentials have no explicit long-range electrostatics. PET-MAD's energies favour large dipoles more than r²SCAN's do, so it probably exaggerates differences between layers. The slab's free faces can set its gap. The melt's height is fixed by an assumed volume for each oxide, which the added thickness mostly repeats.", "note": "This is one small glass. Its step scatters from glass to glass by 0.6 to 1.2 V, depending on the layer, so only the mean of many is a prediction. A state's shares are as our DFT code divides it among the atoms, and another division would give other shares.", "caution": "Some of these results are doubtful; see the notes after them.", "zero_of_the_shifts": "The blank only adds HfO₂ to HfO₂, which should shift nothing, yet its vacuum step lies 0.26 ± 0.05 V from that of the stack with no layer, for an unknown cause. So the zero of these shifts is unsure by about that much, and those from the blank were mostly more negative than the measured ones. This layer's mean shift is negative from the blank and positive from the stack with no layer, so the calculation doesn't show which way it moves a threshold.", "threshold_shift_of_all_cells_V": {"mean": -0.171, "standard_error": 0.075, "cells": 128, "mean_from_the_stack_with_no_layer": 0.094}, "r2SCAN": {"vacuum_step_hafnia_less_silica_eV": -1.585, "slab_gap_eV": 3.512, "highest_filled_state_shares": {"O": 0.95, "Si": 0.02, "Hf": 0.01, "Tm": 0.01, "In": 0.0}, "lowest_empty_state_shares": {"O": 0.54, "Si": 0.04, "Hf": 0.02, "Tm": 0.04, "In": 0.37}, "threshold_shift_V": 1.038, "largest_force_left_eV_per_angstrom": 0.083, "dopants": {"In": {"effective_coordination_number": 3.93, "oxygen_bond_angstrom": 2.107, "share_of_its_oxygens_on_Si": 0.38, "share_of_its_oxygens_on_Hf": 0.5}, "Tm": {"effective_coordination_number": 4.71, "oxygen_bond_angstrom": 2.175, "share_of_its_oxygens_on_Si": 0.46, "share_of_its_oxygens_on_Hf": 0.67}}, "Si_O_Si_bridges": 41, "oxygens_on_one_Si": 14, "O_O_bonds": 0}, "structure_from_the_learned_potentials": {"cell_angstrom": [10.5, 10.5, 29.0], "elements": "O O Si Si O O O O O Si O O O Si Si Si O O Si O Si O O Si O Si O Si O O O O O O O Si Si O Si O Si Si Si O O O Si Si O Si O O O O Si O O Si O O O O O O Si O O O O O Si O Hf O O O O Hf Hf Hf O O O O O Hf O Hf O Hf O O O O Hf Hf O O Hf O O O Hf Hf Hf O O O O Hf O O Hf O O Hf Hf O O O O O O O O Hf O Hf O O O O Hf O O O Hf Hf O Hf O O Hf O O O Tm O O Tm Tm O O O In O O Tm Tm In O O Tm O", "tags": "01011100010100111110101100111011011000000010000101000001101110110101001122121222111121212111222212121112122211222112112212211112111212212221121211111111111111111111", "positions_angstrom": [[4.548, 9.423, 6.161], [9.851, 3.535, 9.188], [1.286, 8.733, 8.77], [0.502, 2.478, 9.659], [5.552, 0.946, 12.862], [10.405, 1.377, 10.669], [8.358, 1.677, 8.331], [8.595, 7.397, 7.625], [8.01, 4.345, 7.436], [3.914, 6.662, 10.087], [7.079, 8.586, 5.671], [0.011, 5.259, 11.478], [4.397, 6.359, 8.548], [4.321, 5.8, 7.051], [9.595, 0.847, 11.941], [8.695, 10.29, 15.427], [8.82, 8.591, 9.904], [7.802, 4.577, 11.721], [8.935, 5.618, 11.302], [0.946, 1.65, 8.313], [9.354, 7.315, 9.017], [2.76, 8.645, 8.083], [5.959, 1.262, 9.561], [5.747, 5.303, 14.861], [8.089, 6.135, 5.445], [7.242, 4.876, 6.092], [7.062, 9.186, 11.962], [4.406, 1.807, 9.671], [3.594, 0.523, 10.268], [6.336, 0.711, 5.189], [3.945, 8.27, 10.577], [2.485, 5.954, 10.345], [6.229, 2.314, 7.229], [5.019, 9.652, 17.314], [2.256, 4.776, 12.63], [0.662, 1.818, 6.702], [0.393, 9.435, 6.095], [3.767, 2.085, 8.163], [6.037, 2.273, 5.631], [2.039, 2.406, 6.127], [8.977, 3.139, 7.9], [6.831, 1.205, 8.229], [2.996, 9.66, 10.909], [0.237, 0.528, 5.796], [6.647, 10.227, 7.608], [4.456, 2.57, 5.49], [3.451, 2.866, 6.746], [8.612, 8.613, 11.507], [1.895, 8.942, 5.654], [1.571, 4.861, 11.205], [9.952, 2.892, 6.617], [6.951, 3.549, 5.12], [3.434, 4.455, 7.028], [9.718, 8.455, 5.502], [8.378, 7.651, 6.037], [4.544, 3.102, 10.61], [1.596, 3.433, 10.37], [3.227, 8.516, 6.508], [10.138, 1.505, 13.277], [9.644, 9.706, 12.084], [9.019, 1.287, 16.017], [3.613, 6.975, 6.181], [4.805, 4.342, 13.897], [5.067, 6.15, 11.185], [6.135, 9.835, 6.111], [8.783, 6.002, 9.726], [0.512, 7.299, 8.947], [8.689, 7.103, 12.067], [0.296, 9.447, 7.708], [5.799, 5.492, 6.485], [6.968, 0.266, 12.736], [1.549, 9.396, 10.195], [1.473, 0.08, 22.351], [5.308, 8.834, 21.872], [1.365, 7.197, 20.274], [0.104, 0.083, 23.824], [9.367, 7.056, 19.505], [9.31, 1.829, 23.451], [1.472, 7.08, 22.35], [9.31, 8.828, 23.454], [3.251, 4.258, 16.423], [7.987, 1.146, 11.821], [1.162, 10.291, 20.237], [6.573, 7.196, 20.287], [5.353, 7.083, 23.83], [5.695, 8.762, 19.262], [8.164, 0.079, 23.879], [8.756, 7.317, 17.495], [2.585, 1.83, 22.067], [0.294, 5.55, 19.731], [1.616, 5.517, 18.244], [4.031, 10.176, 19.599], [0.105, 7.082, 23.824], [8.164, 3.58, 23.878], [4.057, 8.828, 23.455], [6.721, 7.08, 22.356], [2.142, 9.235, 17.961], [0.057, 5.335, 21.867], [0.982, 8.594, 16.357], [7.833, 1.83, 22.068], [4.205, 1.609, 15.996], [9.211, 0.478, 19.705], [5.04, 3.185, 16.958], [1.472, 3.58, 22.35], [2.668, 8.78, 19.764], [8.164, 7.079, 23.881], [5.353, 0.082, 23.828], [7.833, 5.331, 22.067], [2.48, 7.311, 16.151], [0.724, 1.24, 14.866], [7.835, 8.829, 22.068], [5.353, 3.582, 23.83], [4.057, 5.329, 23.456], [8.007, 9.048, 16.233], [6.678, 3.53, 20.248], [4.058, 1.828, 23.457], [3.362, 0.397, 17.497], [5.02, 6.334, 15.924], [0.058, 8.834, 21.867], [5.307, 5.334, 21.873], [6.585, 10.48, 20.098], [0.104, 3.581, 23.822], [2.912, 3.58, 23.878], [6.72, 7.666, 17.858], [0.802, 3.124, 15.579], [5.823, 1.805, 19.693], [1.609, 1.494, 18.178], [6.722, 0.079, 22.356], [2.178, 10.382, 15.716], [4.015, 7.476, 18.983], [6.704, 2.354, 17.872], [2.912, 0.079, 23.879], [3.48, 6.151, 17.383], [0.057, 1.834, 21.865], [2.586, 8.83, 22.064], [9.965, 3.191, 18.382], [9.309, 5.33, 23.452], [6.721, 3.58, 22.356], [5.306, 1.835, 21.872], [0.233, 1.771, 19.665], [5.009, 8.895, 14.091], [2.912, 7.079, 23.877], [9.879, 9.177, 19.907], [2.585, 5.33, 22.066], [7.639, 10.449, 14.187], [10.24, 9.808, 15.092], [5.742, 4.19, 11.886], [8.234, 5.305, 17.822], [2.337, 1.801, 13.808], [2.672, 3.771, 14.31], [8.384, 3.22, 16.937], [4.211, 2.104, 18.556], [6.501, 6.321, 13.856], [1.108, 3.634, 20.235], [6.63, 5.423, 19.254], [2.861, 9.729, 12.473], [6.536, 4.143, 15.765], [5.94, 8.393, 15.916], [1.49, 3.496, 17.49], [5.514, 7.7, 12.551], [10.122, 8.92, 17.967], [4.944, 4.845, 18.227], [3.845, 0.269, 13.989], [10.149, 7.062, 16.177]]}, "structure_after_r2SCAN": {"cell_angstrom": [10.5, 10.5, 29.0], "elements": "O O Si Si O O O O O Si O O O Si Si Si O O Si O Si O O Si O Si O Si O O O O O O O Si Si O Si O Si Si Si O O O Si Si O Si O O O O Si O O Si O O O O O O Si O O O O O Si O Hf O O O O Hf Hf Hf O O O O O Hf O Hf O Hf O O O O Hf Hf O O Hf O O O Hf Hf Hf O O O O Hf O O Hf O O Hf Hf O O O O O O O O Hf O Hf O O O O Hf O O O Hf Hf O Hf O O Hf O O O Tm O O Tm Tm O O O In O O Tm Tm In O O Tm O", "tags": "01011100010100111110101100111011011000000010000101000001101110110101001122121222111121212111222212121112122211222112112212211112111212212221121211111111111111111111", "positions_angstrom": [[4.548, 9.423, 6.161], [9.843, 3.506, 9.207], [1.286, 8.733, 8.77], [0.528, 2.478, 9.655], [5.826, 0.848, 13.012], [10.533, 1.373, 10.713], [8.358, 1.677, 8.331], [8.595, 7.397, 7.625], [8.01, 4.345, 7.436], [3.99, 6.653, 10.108], [7.079, 8.586, 5.671], [0.1, 5.225, 11.461], [4.397, 6.359, 8.548], [4.321, 5.8, 7.051], [9.843, 0.748, 12.008], [9.084, 9.941, 15.417], [8.856, 8.568, 9.898], [7.89, 4.535, 11.712], [9.026, 5.571, 11.281], [0.946, 1.65, 8.313], [9.368, 7.293, 9.006], [2.76, 8.645, 8.083], [5.977, 1.277, 9.572], [6.033, 5.081, 14.88], [8.089, 6.135, 5.445], [7.242, 4.876, 6.092], [7.247, 9.143, 12.006], [4.403, 1.776, 9.657], [3.626, 0.474, 10.231], [6.336, 0.711, 5.189], [4.001, 8.248, 10.521], [2.577, 5.937, 10.422], [6.229, 2.314, 7.229], [5.413, 9.281, 17.364], [2.313, 4.59, 12.63], [0.662, 1.818, 6.702], [0.393, 9.435, 6.095], [3.767, 2.085, 8.163], [6.037, 2.273, 5.631], [2.039, 2.406, 6.127], [8.977, 3.139, 7.9], [6.831, 1.205, 8.229], [3.063, 9.604, 10.895], [0.237, 0.528, 5.796], [6.647, 10.227, 7.608], [4.456, 2.57, 5.49], [3.451, 2.866, 6.746], [8.76, 8.566, 11.502], [1.895, 8.942, 5.654], [1.66, 4.805, 11.202], [9.952, 2.892, 6.617], [6.951, 3.549, 5.12], [3.434, 4.455, 7.028], [9.718, 8.455, 5.502], [8.378, 7.651, 6.037], [4.529, 3.06, 10.612], [1.658, 3.439, 10.286], [3.227, 8.516, 6.508], [10.506, 1.292, 13.346], [9.852, 9.603, 12.06], [9.446, 0.907, 16.062], [3.613, 6.975, 6.181], [4.978, 4.297, 13.88], [5.183, 6.114, 11.178], [6.135, 9.835, 6.111], [8.822, 5.97, 9.717], [0.512, 7.299, 8.947], [8.791, 7.05, 12.059], [0.296, 9.447, 7.708], [5.799, 5.492, 6.485], [7.23, 0.155, 12.863], [1.589, 9.359, 10.21], [1.843, -0.315, 22.365], [5.678, 8.44, 21.886], [1.715, 6.834, 20.291], [0.475, -0.311, 23.838], [9.743, 6.643, 19.485], [9.68, 1.435, 23.465], [1.843, 6.685, 22.364], [9.68, 8.434, 23.468], [3.616, 3.891, 16.471], [8.242, 1.096, 12.01], [1.541, 9.885, 20.253], [6.954, 6.809, 20.296], [5.723, 6.688, 23.844], [6.088, 8.386, 19.268], [8.535, -0.315, 23.893], [9.163, 6.957, 17.445], [2.955, 1.435, 22.081], [0.664, 5.173, 19.765], [1.995, 5.153, 18.3], [4.401, 9.798, 19.633], [0.476, 6.688, 23.838], [8.535, 3.186, 23.892], [4.428, 8.434, 23.469], [7.092, 6.686, 22.37], [2.553, 8.831, 17.951], [0.428, 4.941, 21.88], [1.379, 8.238, 16.324], [8.203, 1.436, 22.081], [4.625, 1.204, 16.043], [9.594, 0.024, 19.715], [5.435, 2.823, 16.937], [1.843, 3.186, 22.364], [3.051, 8.409, 19.77], [8.534, 6.684, 23.894], [5.724, -0.313, 23.842], [8.204, 4.936, 22.08], [2.818, 6.885, 16.161], [1.043, 0.974, 14.962], [8.206, 8.435, 22.082], [5.724, 3.187, 23.844], [4.427, 4.935, 23.47], [8.419, 8.688, 16.204], [7.078, 3.157, 20.26], [4.428, 1.434, 23.47], [3.762, 0.022, 17.527], [5.358, 6.054, 16.02], [0.429, 8.44, 21.881], [5.677, 4.94, 21.886], [6.966, 10.101, 20.114], [0.475, 3.187, 23.836], [3.283, 3.186, 23.892], [7.146, 7.341, 17.86], [1.01, 2.862, 15.747], [6.254, 1.44, 19.662], [1.995, 1.077, 18.235], [7.092, -0.316, 22.37], [2.519, 10.074, 15.745], [4.405, 7.095, 19.017], [7.129, 2.041, 17.839], [3.283, -0.315, 23.892], [3.853, 5.792, 17.448], [0.428, 1.44, 21.879], [2.956, 8.436, 22.078], [10.313, 2.765, 18.428], [9.679, 4.935, 23.466], [7.092, 3.186, 22.37], [5.677, 1.441, 21.886], [0.584, 1.35, 19.687], [5.258, 8.682, 14.139], [3.282, 6.685, 23.891], [10.278, 8.736, 19.912], [2.955, 4.936, 22.079], [7.936, 10.206, 14.272], [10.617, 9.482, 15.031], [5.825, 4.074, 11.844], [8.634, 4.943, 17.77], [2.661, 1.69, 14.004], [2.798, 3.703, 14.38], [8.852, 2.899, 16.884], [4.623, 1.737, 18.566], [6.807, 6.207, 13.996], [1.495, 3.237, 20.226], [7.044, 5.05, 19.234], [3.006, 9.692, 12.468], [6.811, 3.845, 15.675], [6.334, 8.077, 15.892], [1.919, 3.104, 17.627], [5.827, 7.516, 12.604], [10.54, 8.512, 17.96], [5.34, 4.468, 18.232], [4.106, 0.067, 14.033], [10.523, 6.731, 16.096]]}, "notes_on_the_results": {"known_limit": "Where our DFT code holds a lanthanide's 4f shell in the core, it uses pslibrary's PAW files with an added f projector. That projector was set by agreement with VASP, so a repeat in VASP isn't wholly independent. "}, "run_times": ["melt and quench of 2 cells with the learned potential PET-MAD, 64 runs (164 atoms): 2,062 to 6,628 s each on 4 vCPUs (AMD EPYC, Intel Xeon).", "r²SCAN relaxation in our DFT code, 128 runs (164 atoms): 166 to 1,168 s each on 16 vCPUs (AMD EPYC, Intel Xeon).", "HSE06 single point in our DFT code, 4 runs (164 atoms): 522 to 1,091 s each on 16 vCPUs (AMD EPYC, Intel Xeon)."]}